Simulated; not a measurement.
{"formula": "BaFeSi4O10", "space_group": "P2_12_12", "property": "electronic permittivity and Born charges", "method": {"name": "HSE06 perturbation theory, with the ions held, on the structure from r²SCAN+U (U = 2.5 eV on Fe), in its magnetic order", "program": "dft", "known_error": "In our tests of HSE06 on 15 magnetic insulators, beside four in which it gave no value or didn't finish, the electronic permittivity was typically 6% from the measured one, and no crystal's mean error was much over 10%, except in two compounds of Eu, whose values were 20 and 51% too high."}, "notes": ["The indices and the reflectance, at normal incidence, hold well below the gap and above the vibrations, and the polarisability is by Clausius and Mossotti's relation. A single permittivity is a mean over directions, and the single index and the reflectance follow from the mean electronic permittivity. The principal indices are listed lowest first, and the birefringence is their spread.", "Tensors have x along a and y in the plane of a and b, and a Born tensor is that of the atom at its site's listed position, with a row for each direction of the field. An element's sites are numbered in the structure's order.", "The structure's stability wasn't tested in HSE06.", "The remaining notes are on the crystal's structure and ground state.", "In our tests on oxides, the gap in r²SCAN with a U missed measured ones by 0.5 eV on average, and was about as often too wide as too narrow.", "r²SCAN+U can choose the wrong magnetic order, or give one to a crystal that really has none."], "caution": "The crystal's structure or ground state is in some doubt; see the notes after the results.", "structure": {"cell": {"a": 7.416, "b": 7.564, "c": 8.084}, "sites": [["Ba", "2a", 0, 0, 0.0236], ["Fe", "2b", 0, 0.5, 0.81], ["Si", "4c", 0.1846, 0.2798, 0.3279], ["Si", "4c", 0.2426, 0.6844, 0.2948], ["O", "4c", 0.0274, 0.7194, 0.2731], ["O", "4c", 0.1499, 0.2762, 0.8528], ["O", "4c", 0.1923, 0.2552, 0.5263], ["O", "4c", 0.2259, 0.6266, 0.7769], ["O", "4c", 0.2251, 0.9705, 0.7194]], "relaxed_in": "r²SCAN+U (U = 2.5 eV on Fe)", "starting_structure": "a calculated one from the Materials Project"}, "values": {"electronic_permittivity": 2.59, "refractive_index": 1.61, "principal_refractive_indices": [1.599, 1.611, 1.613], "birefringence": 0.013, "reflectance_below_the_gap": 0.054, "electronic_polarisability_Å3_per_formula_unit": 18.7, "electronic_permittivity_tensor": [[2.6, 0, 0], [0, 2.6, 0], [0, 0, 2.56]], "born_charges_e": [{"site": "Ba", "mean": 2.66, "tensor": [[2.58, 0.31, 0], [0.29, 2.6, 0], [0, 0, 2.79]]}, {"site": "Fe", "mean": 2.11, "tensor": [[2.82, -0.05, 0], [0.03, 2.67, 0], [0, 0, 0.84]]}, {"site": "Si1", "mean": 3.38, "tensor": [[3.29, -0.17, 0.12], [0.08, 3.4, -0.04], [-0.04, 0.06, 3.45]]}, {"site": "Si2", "mean": 3.29, "tensor": [[3.33, 0.12, -0.09], [0, 3.29, -0.05], [0.08, 0.12, 3.25]]}, {"site": "O1", "mean": -1.87, "tensor": [[-3.04, 0.19, 0.18], [0.2, -1.28, 0.18], [0.08, 0.15, -1.27]]}, {"site": "O2", "mean": -1.76, "tensor": [[-1.73, 0.26, 0.32], [0.25, -2.01, -0.06], [0.23, 0.07, -1.55]]}, {"site": "O3", "mean": -1.8, "tensor": [[-1.17, 0.17, -0.36], [0.12, -1.21, 0.42], [-0.23, 0.35, -3.01]]}, {"site": "O4", "mean": -1.79, "tensor": [[-2.06, -0.46, 0.13], [-0.42, -1.91, 0.44], [0.12, 0.46, -1.4]]}, {"site": "O5", "mean": -1.83, "tensor": [[-1.32, 0.19, 0.23], [0.24, -2.91, -0.18], [0.19, -0.1, -1.28]]}]}, "measured": ["Measured on BaFeSi4O10 (gillespite, P4/ncc): refractive index 1.619 (at 589 nm, along c).", "Measured on BaFeSi4O10 (gillespite, P4/ncc): refractive index 1.621 (at 589 nm, in the basal plane).", "Measured on BaFeSi4O10 (gillespite, P4/ncc): size of the birefringence 0.002 (single crystal, at 589 nm)."], "ground_state": {"method": "r²SCAN+U", "program": "dft", "energy_above_hull_meV_per_atom": 0, "magnetic_order": "ferromagnetic", "kind_of_order_is_decided_in_this_method": false}, "notes_on_the_results": {"notes": ["The remaining notes are on the crystal's structure and ground state.", "The magnetic order is undecided, since the lowest states are too close to rank with confidence.", "The gap depends on the order: in r²SCAN+U and on the same k-points, another state, with opposed spins and no net moment, has a gap that is 0.10 eV wider."]}, "run_times": {"this_property": ["HSE06 single point (32 atoms, 8 k-points, spin-polarised): 2.7 min on 16 vCPUs (AMD EPYC).", "HSE06 DFPT permittivity and Born charges with their ground state (32 atoms, 8 k-points, spin-polarised): 17 min on 32 vCPUs (AMD EPYC).", "Together these used 10 vCPU-hours."]}}